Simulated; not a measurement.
{"formula": "Ti2NbPt", "space_group": "P4_2/mmc", "property": "relaxed structure and formation energy", "method": {"name": "r²SCAN", "program": "dft", "known_error": "On alloys and other crystals with few anions or none in our tests, it missed measured formation enthalpies by 0.05 eV per atom and volumes by 1.5% on average. Its competing phases and elements may have used any of our builds. Put on one zero, their energies agreed within 0.13 meV per atom in nine of ten, but about one magnetic run in fifty ended in another state."}, "notes": ["A learned potential took the relaxation's first steps, and DFT finished it. No distortion of lower symmetry was looked for, except any that an order of spins or orbitals brings, so the crystal may be unstable against one.", "The values with spin–orbit coupling rest on a further run, with no atom moved and the spins started along c. All the others leave it out.", "The hull is built from a list of measured and predicted phases of these elements, in the same method. Most of those were relaxed by a learned potential and then loosely by DFT, which in a few left the potential's cell as it was.", "In our tests the cohesive energies of 22 transition metals missed by 0.4 eV per atom on average, and a compound carries its elements' errors in proportion.", "The states at the Fermi level are averaged over about 0.1 eV.", "The formation energy is relative to ω-Ti (lower in r²SCAN than its usual form), bcc Nb and fcc Pt."], "caution": "Some of these results are doubtful; see the notes after them.", "values": {"formation_energy_eV_per_atom": -0.647, "energy_above_hull_meV_per_atom": 6, "cohesive_energy_eV_per_atom": 6.02, "band_gap_eV": 0.0, "states_at_fermi_level_per_eV_per_atom": 0.65, "unenhanced_sommerfeld_coefficient_mJ_per_K2_per_mol_of_atoms": 1.54, "density_g_per_cm3": 9.72, "volume_Å3_per_atom": 16.39, "magnetic_order": "antiferromagnetic", "kind_of_order_is_decided_in_this_method": true, "net_moment_μB_per_formula_unit": 0.0, "formation_energy_with_spin_orbit_eV_per_atom": -0.655, "band_gap_with_spin_orbit_eV": 0.0, "states_at_fermi_level_with_spin_orbit_per_eV_per_atom": 0.66, "dimensions_of_bonding": 3, "is_polar": false, "nearest_neighbours_Å": {"Ti–Ti": 2.52, "Nb–Nb": 2.54, "Ti–Pt": 2.84}, "neighbours": {"Ti": "6 Ti (1 at 2.52, 1 at 2.56 and 4 at 3.10 Å), 4 Pt at 2.84 Å and 4 Nb at 3.12 Å", "Nb": "2 Nb at 2.54 Å (180° apart), 4 Pt at 2.84 Å and 8 Ti at 3.12 Å", "Pt": "8 Ti at 2.84 Å and 4 Nb at 2.84 Å [icosahedron]"}, "lowest_mixture_of_other_formulas": [{"formula": "Ti3Nb3Pt2", "space_group": "R32", "share_of_atoms": 0.5, "formation_energy_eV_per_atom": -0.625, "structure_is_from": "OQMD"}, {"formula": "Ti5NbPt2", "space_group": "P-4m2", "share_of_atoms": 0.5, "formation_energy_eV_per_atom": -0.676, "structure_is_from": "OQMD"}], "energy_above_that_mixture_meV_per_atom": 4}, "structure": {"cell": {"a": 5.083, "c": 5.074}, "sites": [["Ti", "4j", 0.2483, 0, 0], ["Nb", "2f", 0.5, 0.5, 0.25], ["Pt", "2c", 0, 0.5, 0]], "relaxed_in": "r²SCAN", "before_relaxation": {"source": "a calculated one from the Open Quantum Materials Database", "space_group": "P4_2/mmc", "cell": {"a": 5.059, "c": 5.122}, "sites": [["Ti", "4j", 0.249, 0, 0], ["Nb", "2f", 0.5, 0.5, 0.25], ["Pt", "2c", 0, 0.5, 0]]}}, "notes_on_the_results": {"notes": ["The crystal lies 6 meV per atom above another structure of this formula, one from OQMD in space group Ama2. That structure has a formation energy of −0.653 eV per atom and 16.3 Å³ per atom, and is listed with 8 atoms in its primitive cell. On its own mesh of k-points, that structure's gap is zero in r²SCAN.", "DFT often gives a metal weak moments that the real one lacks, so this one's may not be real."]}, "run_times": {"relaxation_and_ground_state": ["The learned potential PET-MAD, first guess at the structure, which DFT may not use (8 atoms): 13 s on 4 vCPUs (AMD EPYC).", "r²SCAN single point, 13 runs: from 7 s (8 atoms, 256 k-points, light settings) to 29 s (16 atoms, 128 k-points, spin-polarised, light settings) on 4 vCPUs (AMD EPYC), summing to 3.6 min.", "r²SCAN single point, 3 runs (spin-polarised): from 15 s (8 atoms, 250 k-points, light settings) to 23 s (8 atoms, 700 k-points) on 16 vCPUs (AMD EPYC), summing to 57 s.", "r²SCAN relaxation (8 atoms, 288 k-points, 5 steps): 16 s on 4 vCPUs (AMD EPYC).", "r²SCAN relaxation, 3 runs (spin-polarised): from 13 s (8 atoms, 288 k-points, 2 steps) to 24 s (16 atoms, 144 k-points, 4 steps) on 16 vCPUs (AMD EPYC), summing to 54 s.", "r²SCAN single point with band energies (16 atoms, 350 k-points, bands at 108 k-points, spin-polarised): 24 s on 16 vCPUs (AMD EPYC).", "r²SCAN single point with density of states (16 atoms, 64 k-points, 512-point k-mesh for the density of states, spin-polarised): 18 s on 16 vCPUs (AMD EPYC).", "r²SCAN+SOC single point with density of states (16 atoms, 64 k-points, 512-point k-mesh for the density of states): 45 s on 16 vCPUs (AMD EPYC).", "Together these used 69 vCPU-minutes."]}}